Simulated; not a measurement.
{"material": "amorphous Ta₅₂Ga₂₆Bi₂₂ oxide", "nominal_atomic_percent": {"Bi": 7.28, "Ga": 8.61, "O": 66.89, "Ta": 17.22}, "how_its_cells_were_made": "The learned potential PET-MAD-S 1.6 cooled 6 melts of about 101 atoms (starting temperature 3800 to 4300 K) at 84 to 95 K/ps, with its pressure corrected to DFT's, to 45% of their starting temperature, and then to 300 K in a few ps. VASP, in r²SCAN+rVV10 without spin, then relaxed each glass's atoms and volume at 0 K. Springs kept the hot anions from pairing. So fast a quench leaves more disorder than a real glass has, and the composition may really crystallise or unmix.", "cell": "Number 1 of 6. One cell's values scatter about the glass's.", "atoms_in_the_cell": {"Bi": 7, "Ga": 8, "O": 65, "Ta": 17}, "structure": {"method": "A learned potential's quench, last relaxed in r²SCAN+rVV10 by our DFT code.", "cubic_cell_side_angstrom": 11.18, "positions_angstrom": {"Bi": [[5.17, 10.62, 0.48], [4.78, 2.99, 9.84], [4.32, 1.39, 4.72], [9.6, 9.49, 2.82], [1.94, 0.87, 8.46], [8.74, 5.06, 8.57], [6.54, 3.35, 6.38]], "Ga": [[5.65, 0.38, 8.2], [3.5, 9.79, 6.87], [0.99, 7.35, 3.17], [1.29, 5.71, 0.57], [3.7, 8.85, 3.83], [5.72, 3.47, 2.03], [10.3, 2.79, 5.29], [7.59, 5.47, 3.01]], "O": [[6.66, 4.92, 8.18], [0.76, 8.86, 9.71], [9.46, 6.21, 6.89], [0.07, 2.27, 9.24], [4.36, 0.29, 6.85], [6.38, 1.4, 5.17], [2.3, 6.88, 10.82], [1.49, 1.19, 1.5], [4.48, 3.3, 5.74], [2.41, 4.58, 4.66], [10.99, 7.38, 4.57], [7.19, 3.67, 3.22], [6.3, 3.01, 0.29], [0.64, 8.63, 1.97], [2.46, 9.86, 0.42], [0.15, 10.54, 3.6], [9.8, 9.96, 5.64], [1.45, 5.75, 2.39], [5.96, 2.22, 8.07], [10.6, 10.62, 1.16], [7.47, 6.51, 4.49], [2.65, 2.13, 10.06], [1.88, 10.24, 6.0], [11.01, 0.39, 7.37], [1.51, 3.96, 0.27], [10.27, 2.61, 0.45], [8.36, 0.63, 7.14], [8.93, 8.88, 8.26], [7.95, 10.79, 3.31], [4.84, 6.03, 4.29], [4.01, 3.96, 2.38], [4.55, 8.6, 11.02], [7.16, 8.99, 5.69], [6.75, 10.1, 8.23], [6.18, 7.73, 9.09], [8.1, 1.63, 1.59], [6.24, 5.52, 1.71], [7.02, 10.17, 10.88], [10.81, 6.25, 0.06], [8.97, 6.4, 2.22], [3.93, 4.77, 7.92], [9.48, 11.11, 9.57], [7.11, 7.63, 0.39], [3.89, 6.72, 1.76], [3.52, 7.42, 8.6], [3.09, 9.89, 8.65], [8.42, 2.4, 9.56], [0.48, 1.6, 5.08], [8.47, 6.8, 9.65], [5.57, 1.64, 2.76], [9.66, 2.99, 7.03], [9.33, 8.66, 11.07], [5.01, 5.66, 10.34], [1.24, 5.55, 6.83], [8.95, 2.0, 4.42], [0.83, 0.25, 10.34], [5.52, 6.81, 6.63], [2.92, 10.34, 3.12], [10.53, 4.5, 4.75], [4.96, 0.69, 9.92], [8.49, 4.74, 0.12], [5.44, 8.47, 3.31], [2.6, 7.42, 4.01], [4.35, 8.89, 5.57], [2.01, 2.74, 7.03]], "Ta": [[7.51, 1.41, 3.42], [0.27, 10.99, 5.51], [2.67, 8.51, 10.06], [6.01, 7.58, 4.93], [5.05, 6.35, 8.37], [9.7, 1.53, 8.3], [8.27, 9.92, 6.86], [10.67, 10.05, 10.49], [2.73, 4.28, 6.51], [0.93, 2.25, 11.13], [3.39, 5.51, 3.25], [9.07, 6.66, 0.37], [5.34, 6.81, 0.58], [10.89, 5.97, 5.78], [7.58, 8.76, 9.75], [8.4, 2.86, 0.2], [1.48, 10.49, 1.9]]}}, "density": {"method": "The volume that VASP's r²SCAN+rVV10 gave after the learned potential's quench.", "known_error": "It was 4% from the measured density (root mean square) in 45 oxide glasses and dense films.", "g_per_cm3": 7.29}, "thermal_conductivity": {"method": "Calculated by the harmonic theory of Allen and Feldman, in r²SCAN+rVV10 without spin, by our plane-wave PAW DFT code. That relaxed the cell's atoms again at its volume, to 0.003 eV/Å, and found its force constants by perturbation theory, at 500 eV and Γ. They were interpolated to 4×4×4 wavevectors, with the long-ranged forces of the Born charges. A mode's diffusivity sums its couplings to the others by the heat flux, and we gave that sum's delta function a Gaussian's standard deviation of 1 meV, which is four spacings of the lower half of the modes. The modes have Bose–Einstein statistics, and the structure is frozen at every temperature. Anharmonicity, the long free paths of sound waves, any electrons' heat and a film's interfaces are left out.", "known_error": "It usually reads low, and it failed its check on films. For about 55 bulk oxide glasses at room temperature, it gave a median 0.8 of the measured value, and 0.65 to 1.1 for eight in ten. About a quarter of those were measured as diffusivities, which we multiplied by our own heat capacities. For 19 oxide and nitride films the median was 0.8 too, but that range was 0.5 to 1.6, and it predicted the changes between one laboratory's films no better than assuming none. In–Zn and In–Ga–Zn oxides read 0.45 to 0.75, and no oxide of Hf or Zr could be checked. Other temperatures are nearly unchecked, and the cold values can be much lower still, as Si₃N₄'s was at 100 K.", "at_300_k_w_per_m_k": 0.617, "along_x_y_and_z_at_300_k_w_per_m_k": [0.593, 0.597, 0.661], "by_temperature_w_per_m_k": {"100 K": 0.331, "150 K": 0.44, "200 K": 0.518, "250 K": 0.575, "300 K": 0.617, "400 K": 0.672, "500 K": 0.704, "600 K": 0.724}}, "dielectric_response": {"method": "Perturbation theory in r²SCAN+rVV10 by our DFT code, on a shifted 2×2×2 mesh, with the ions' part from the harmonic modes at Γ. One soft mode can dominate that part in a cell.", "known_error": "These weren't themselves checked against measurements. In 356 oxide cells both constants were a median 2% above those of a method in VASP, whose static constant erred by about 25% against measured oxides. That one was 1.6 to 1.8 times too high for five of nine films with much La or Zr, and only 0.4 to 0.6 of the four highest measured constants, those of Nb₂O₅, SrTa₂O₆, LaLuO₃ and a bismuth borate.", "electronic_dielectric_constant": 4.24, "static_dielectric_constant": 22.2, "mean_born_charges_e": {"Bi": 4.06, "Ga": 3.12, "O": -2.41, "Ta": 6.08}}, "run_times": ["r²SCAN+rVV10 relaxation, perturbation theory with a field and Allen–Feldman sums in our DFT code (97 atoms): 588 s on 16 vCPUs (AMD EPYC)."]}